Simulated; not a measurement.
{"formula": "Ni4B3", "space_group": "Pnma", "property": "relaxed structure and ground state", "method": {"name": "PBEsol", "program": "VASP 6.6.1", "in_general": "The crystal is relaxed with density functional theory in VASP, a plane-wave PAW code, using PBEsol, a GGA functional, with spin. DFT starts from a learned potential's guess (PET-MAD or PET-OMat) where that lies near the starting structure, and from the starting structure too where the guess goes far. A few collinear magnetic orders are tried wherever a moment survives, and the relaxation keeps the starting symmetry unless such an order lowers it. All this is at 0 K, for perfectly ordered crystals, without zero-point energy, spin–orbit coupling, a Hubbard U or long-range dispersion forces. VASP gives the energies, forces and stresses, and our own optimiser moves the atoms and the cell, with the stress corrected for the finite cutoff."}, "values": {"volume_Å3_per_atom": 8.17, "density_g_per_cm3": 7.75, "formation_energy_eV_per_atom": -0.34, "band_gap_eV": 0.0, "magnetic_order": "none"}, "structure": {"cell": {"a": 11.817, "b": 2.982, "c": 6.494}, "sites": [["Ni", "4c", 0.0507, 0.25, 0.2506], ["Ni", "4c", 0.1231, 0.25, 0.6683], ["Ni", "4c", 0.2992, 0.25, 0.8808], ["Ni", "4c", 0.3516, 0.25, 0.4915], ["B", "4c", 0.0253, 0.25, 0.9365], ["B", "4c", 0.2427, 0.25, 0.1835], ["B", "4c", 0.4603, 0.25, 0.9779]], "relaxed_in": "PBEsol", "starting_structure": "a measured one from the Crystallography Open Database", "before_relaxation": {"space_group": "Pnma", "cell": {"a": 11.954, "b": 2.982, "c": 6.568}, "sites": [["Ni", "4c", 0.0503, 0.25, 0.249], ["Ni", "4c", 0.1244, 0.25, 0.6675], ["Ni", "4c", 0.2998, 0.25, 0.8788], ["Ni", "4c", 0.3516, 0.25, 0.4912], ["B", "4c", 0.0315, 0.25, 0.9328], ["B", "4c", 0.2435, 0.25, 0.1792], ["B", "4c", 0.4644, 0.25, 0.9815]]}}, "measured": ["Measured at an unlisted temperature: a = 11.954 Å, b = 2.982 Å and c = 6.568 Å (Acta Chemica Scandinavica, 1967; COD 1510943). The relaxed volume is 2.3% smaller. In the measured cell, the relaxed fractional coordinates put every atom within 0.08 Å of its measured place. One B atom's 2 nearest B in the measured crystal lie at a mean of 1.89 Å, and in the relaxed one the same atoms lie at a mean of 1.81 Å. Either the calculation or the measurement may be at fault, since published coordinates are often much less sure than the cell."], "notes_on_the_results": {"notes": ["Relaxed Ni₄B₃: space group Pnma, 28 atoms in the primitive cell, 8.17 Å³ per atom, 7.75 g/cm³", "Neighbours: Ni1 has 7 B at 2.06 to 2.31 Å and 6 Ni (2 at 2.47, 2 at 2.53 and 2 at 2.59 Å). Ni2 has 6 B at 2.09 to 2.18 Å and 7 Ni (1 at 2.50, 2 at 2.56 and 4 at 2.59 Å). Ni3 has 4 B (1 at 2.00, 2 at 2.03 and 1 at 2.08 Å) and 8 Ni at 2.43 to 2.60 Å. Ni4 has 6 B (3 at 2.11, 2 at 2.24 and 1 at 2.38 Å) and 7 Ni at 2.43 to 2.60 Å. B1 and B3 have 2 B at 1.79 to 1.81 Å (111 to 113° apart) and 7 Ni at 2.00 to 2.17 Å. B2 has 9 Ni at 2.03 to 2.38 Å.", "Formation energy: −0.340 eV per atom, from ferromagnetic fcc Ni (space group Fm-3m) and α-rhombohedral B (space group R-3m).", "Magnetism: no moments. No lower state came from starting with parallel spins.", "Band gap (PBEsol): none, so it is a metal. The density of states at the Fermi level, averaged over about 0.1 eV, is 0.41 per eV per atom."]}, "run_times": {"this_calculation": ["The learned potential PET-OMat, first guess at the structure, which DFT may not use (28 atoms): 8 s on 4 vCPUs (Intel Xeon).", "VASP, PBEsol single point, 4 runs (28 atoms): from 2.8 min (24 k-points, spin-polarised, light settings) to 3.6 min (210 k-points) on 32 vCPUs, summing to 13 min.", "The learned potential PET-OMat, finite-difference Hessian to precondition DFT's relaxation (28 atoms): 10 s on 4 vCPUs (Intel Xeon).", "VASP, PBEsol relaxation (28 atoms, 96 k-points, 4 steps): 12 min on 32 vCPUs (AMD EPYC).", "VASP, PBEsol single point with band energies (28 atoms, 198 k-points, bands at 128 k-points): 10 min on 32 vCPUs (AMD EPYC).", "Together these used 19 vCPU-hours."]}}